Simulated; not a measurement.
{"film": "amorphous Ga₂O₃", "defect": "one added H", "series": "Added H atoms in amorphous Ga₂O₃, from site to site", "method": "Plane-wave PAW DFT in our DFT code, at the one k-point (¼, ¼, ¼) and at the film's own fixed lattice. r²SCAN found the structures, with the middle of a smooth cutoff at 330 eV in the searches and then at 540 eV. HSE06, DD-PBE0 and HISS are single points at those structures, at 510 eV. DD-PBE0 has 1/ε∞ = 0.307 of exact exchange, by the film's calculated ε∞, and HISS is a double range-separated hybrid. An even number of electrons was relaxed without spin, and then tested for a lower magnetic state in r²SCAN, but in the hybrids only at saddles with a narrow gap. \"HSE06, relaxed\" is no single point, but has each structure converged again in HSE06. At each charge DFT relaxed starting structures about the site, and for a full shell that stayed there a learned potential proposed more. The lowest form at the site was taken, which needn't be the lowest in the cell. Where hops were searched, it then settled, step by step, into any lower minimum that it reaches with its electrons kept, either over less than 0.2 eV or, if that minimum is no hop away, by a way no higher than its lowest hop. Values are for the settled form unless they say otherwise. H was searched throughout one sphere, of radius 3.5 Å about an O, so its forms lie at different places. At +1 it's a hydroxyl. At −1 it was searched as H⁻ on metal, and separately as a hydroxyl beside two electrons that metals trap within 4.2 Å of the H, and a level takes the lower of those in each method unless it says otherwise. That second search mostly began by drawing two metals together as the O between them made way. It had no learned potential, hops or settling, so how fast its form arises is unknown, and charge 0 wasn't started from it. A hop moves an O or H by over 1.5 Å to another site, or changes what an H is bonded to. It keeps any trapped electrons at every minimum and saddle on its way, and in r²SCAN has a barrier back of at least 0.15 eV. Its barrier is r²SCAN's highest saddle over the start, with no zero-point energy or correction for images. Where it has several, those within 0.1 eV of that one were tested too, and some lower ones, as where its prefactor is large. Its rate adds the waiting time over any of them that lengthens the wait by a quarter or more in some method. An untested one may still be the slowest. A rate is along that one way, and counts no time in any minimum but the start. A hop's end may fall further. A single hop may be undone, so these aren't the activation energies of diffusion. Climbing-image nudged elastic bands (NEBs) ran towards the likeliest neighbouring minima. A saddle was sought at each hump, and any that converged was relaxed down both sides, until saddles, or NEBs with no hump, joined the two ends, or a few rounds had run. The lowest hops found are given, with each sort of end in turn. Rates are from harmonic transition-state theory with quantum modes and no thermal expansion, times Skodje and Truhlar's tunnelling factor for a parabolic barrier. A prefactor is one saddle's rate divided by exp(−barrier/kT), so it includes the zero-point energy, which the barrier leaves out. Every method's rate has r²SCAN's prefactor, in which any other mode within 15 cm⁻¹ of zero counts as 15. The modes are the whole cell's, at the lower cutoff. Structures and charges are r²SCAN's. In, Ga and Zn count as bonded to O within 2.65, 2.35 and 2.5 Å, and to H within 2.45, 2.2 and 2.25. A bond to O is broken or made if it passes that by 0.15 Å on both sides. Coordinates are in Å from the O, the vacant site, the H or the middle of two H.", "film's_making": "The film is modelled by 8 cubic, periodic and stoichiometric cells of 180 atoms, with no surface and no hydrogen of their own. A learned potential cooled each from a melt, at 10 K/ps from 1,900 to 700 K, at no pressure. r²SCAN relaxed the cells to zero pressure, though a cube keeps a shear stress of about 1 GPa, and aged them: it put a vacancy (neutral, and +2) or a proton at each O, or a hydride beside each metal atom, relaxed, undid that and relaxed again, and kept any form that was over 0.04 eV lower with no O–O or metal–metal bond. A wider search can still find lower ones. A sputtered or ALD film isn't made so, and its structure may differ.", "known_errors": "At 34 sites r²SCAN's search was repeated with twice the effort and another seed. Of their 50 lowest barriers, 37 stayed within 0.05 eV. The rest moved by a median of 24%, and three several-fold, mostly as the defect began in another form. At the full cutoff and with opposite finite differences, 12 hops' r²SCAN prefactors moved by 0.08 of a decade (root mean square; 20%), but the harmonic approximation itself wasn't tested. Converged again in cells eight times as large, in r²SCAN at the lower cutoff, 61 barriers moved by 0.10 eV (root mean square; 12% of their mean), and most where the defect rearranges the film widely. Nine more had saddles whose filled level lay over r²SCAN's conduction edge or within 0.3 eV of it, and at least four of those ionised. Even with their electrons kept at the defect, the nine fell by 25% on average (17% in HSE06 at those structures), and two by over 75%. At the same structures, 31 r²SCAN barriers differed in VASP by 0.05 eV (root mean square; 6%). Against the RPA at the same structures, 36 barriers of defects with H were on average 12% lower in r²SCAN, and 7 to 8% in HSE06 and DD-PBE0, while HISS's scattered by 12%. For 24 of bare vacancies, the root mean square difference was 5% in HSE06 and DD-PBE0, 10% in r²SCAN and 14% in HISS. ", "lab_check": "We found no measurement of single hops in a film, or of H⁻'s, so only H⁺'s long-range diffusion was tested. For H⁺ in crystalline In₂O₃, HSE06's diffusivity at 450 °C was 6 times the measured one, within our bar of 30 times, but its activation energy was 44% (0.21 eV) too high, which misses our bar of 25%. In amorphous InGaZnO₄, HSE06's diffusivity (a geometric mean of eight cells) was off from four measured ones by a factor of 12 (from the logarithms' root mean square), within the bar of 30, being about 12 times too low at 100 °C and 19 times too high at 400. Its activation energy was 54% (0.44 eV) over the slope through those four, which misses the bar of 25%, and the other methods' were 46 to 68% over. The search was widened after the first comparison, in which HSE06 had a factor of 14 and 61%. The four are from one study, by way of a later paper's figure, of films rich in H whose ratio we took to be 1:1:1, and don't lie on one line: deuterium's slope up to 200 °C is 0.89 eV, and H's from 300 °C is 1.29. In crystalline ZnO, where we set no bar as measured slopes disagree, HSE06's diffusivity at 300 °C was about 85 times two measured ones, which traps may lower. Models of films' anneals and transistors' drift that were built on like calculations have missed their tests against measurements.", "cell": {"atoms": "Ga72 O108", "side_Å": 12.91, "film's_density_g/cm³": 5.26}, "site": "cell 6, site 102, an O that was chosen at random, apart from its cell's others", "charges": [{"charge": "+1", "start": {"hydrogen_is": "a hydroxyl", "hydrogen": [{"nearest_O_Å": 0.981, "next_O_Å": 1.77, "between_those_O_Å": 2.74, "nearest_O's_metals": "Ga at 1.95 Å (5 O), Ga at 2.03 Å (5 O)", "Bader_charge_e": 0.6}]}, "search": "64 relaxations at neighbouring places, 109 NEBs and 113 saddles", "hops": [{"hop": "the proton moves to another O", "saddles_on_the_way": 4, "at_the_highest": "a rearrangement on the way", "H_moves_Å": [3.16], "film's_change": {"furthest_move": "Ga by 1.18 Å", "move_over_0.5_Å": "2 Ga and 4 O", "bonds_broken": "4 Ga–O", "bonds_made": "4 Ga–O"}, "saddle": {"its_unstable_mode_moves_most": "Ga", "hydrogen": [{"nearest_O_Å": 0.993, "next_O_Å": 1.8, "between_those_O_Å": 2.76, "nearest_O's_metals": "Ga at 1.94 Å (4 O), Ga at 2.09 Å (5 O)", "Bader_charge_e": 0.61}], "moving_O's_metals": "Ga at 1.94 Å (4 O), Ga at 2.09 Å (5 O)", "atoms_within_3.5_Å_of_the_moving_O_xyz": "O 0.00 0.00 0.00; H 0.14 0.49 0.85; Ga 1.47 0.73 -1.04; Ga -2.03 -0.46 0.19; Ga 0.61 -2.24 0.60; O -1.39 -2.10 0.83; O -2.21 1.17 1.12; O 0.90 1.25 2.30; O 2.68 0.55 0.39; O 0.37 2.81 0.31; O 1.98 -2.06 -0.61; O 1.55 -0.35 -2.50; O 1.39 -1.70 2.15; Ga 2.20 -0.07 2.18; O -0.97 -1.70 -2.45; O -2.83 0.01 -1.36; Ga -1.43 2.75 0.63", "imaginary_wavenumber_cm⁻¹": 47}, "end": {"hydrogen_is": "a hydroxyl", "hydrogen": [{"nearest_O_Å": 0.98, "next_O_Å": 1.97, "between_those_O_Å": 2.85, "nearest_O's_metals": "Ga at 1.88 Å (4 O), Ga at 1.91 Å (4 O)", "Bader_charge_e": 0.63}]}, "end_over_the_start_eV": {"r²SCAN": 0.25, "HSE06": 0.31, "DD-PBE0": 0.36, "HISS": 0.44, "HSE06, relaxed": 0.31}, "barrier's_range_across_methods": {"eV": 0.42, "percent_of_their_mean": 40}, "zero-point_change_eV": -0.07, "rates": {"100 °C": {"prefactor_THz": 42.0, "log10_of_the_rate_per_second": {"r²SCAN": 2.0, "HSE06": 0.2, "DD-PBE0": -1.0, "HISS": -3.7, "HSE06, relaxed": 0.1}, "range_in_decades": 5.7, "H's_rate_over_D's": 1.0}, "250 °C": {"prefactor_THz": 30.0, "log10_of_the_rate_per_second": {"r²SCAN": 5.2, "HSE06": 3.9, "DD-PBE0": 3.0, "HISS": 1.1, "HSE06, relaxed": 3.8}, "range_in_decades": 4.1, "H's_rate_over_D's": 1.0}, "400 °C": {"prefactor_THz": 25.0, "log10_of_the_rate_per_second": {"r²SCAN": 7.0, "HSE06": 6.0, "DD-PBE0": 5.3, "HISS": 3.8, "HSE06, relaxed": 5.9}, "range_in_decades": 3.2, "H's_rate_over_D's": 1.0}}}, {"hop": "the proton moves to another O", "saddles_on_the_way": 2, "at_the_highest": "H turns on its O", "H_moves_Å": [3.5], "film's_change": {"furthest_move": "O by 1.45 Å", "move_over_0.5_Å": "2 O", "bonds_broken": "1 Ga–O", "bonds_made": "2 Ga–O"}, "saddle": {"its_unstable_mode_moves_most": "H", "hydrogen": [{"nearest_O_Å": 0.965, "next_O_Å": 2.47, "between_those_O_Å": 2.64, "nearest_O's_metals": "Ga at 1.87 Å (4 O), Ga at 1.95 Å (5 O)", "Bader_charge_e": 0.57}], "atoms_within_3.5_Å_of_the_moving_H_xyz": "H 0.00 0.00 0.00; O 0.94 0.00 -0.20; Ga 1.71 0.30 1.56; Ga 1.16 -1.06 -1.72; Ga -1.74 -1.33 -0.89; O 0.50 -1.01 2.20; O -2.27 -0.83 0.90; O -0.54 -0.94 -2.37; O -0.43 -2.59 -0.25; O -2.34 0.76 -1.07; O -1.59 2.13 1.27; Ga -1.34 -1.25 2.42; Ga -2.90 0.94 0.67; O 2.63 1.71 0.57; O 0.97 1.87 2.48", "imaginary_wavenumber_cm⁻¹": 399}, "end": {"hydrogen_is": "a hydroxyl", "hydrogen": [{"nearest_O_Å": 0.971, "next_O_Å": 1.9, "between_those_O_Å": 2.45, "nearest_O's_metals": "Ga at 1.87 Å (5 O), Ga at 1.92 Å (5 O)", "Bader_charge_e": 0.61}]}, "end_over_the_start_eV": {"r²SCAN": 0.46, "HSE06": 0.52, "DD-PBE0": 0.57, "HISS": 0.69, "HSE06, relaxed": 0.5}, "barrier_eV": {"r²SCAN": 0.91, "HSE06": 1.01, "DD-PBE0": 1.06, "HISS": 1.2, "HSE06, relaxed": 1.01}, "barrier's_range_across_methods": {"eV": 0.28, "percent_of_their_mean": 27}, "zero-point_change_eV": -0.07, "rates": {"100 °C": {"prefactor_THz": 310.0, "log10_of_the_rate_per_second": {"r²SCAN": 2.2, "HSE06": 0.9, "DD-PBE0": 0.2, "HISS": -1.7, "HSE06, relaxed": 0.9}, "range_in_decades": 3.8, "H's_rate_over_D's": 1.4}, "250 °C": {"prefactor_THz": 250.0, "log10_of_the_rate_per_second": {"r²SCAN": 5.6, "HSE06": 4.7, "DD-PBE0": 4.2, "HISS": 2.9, "HSE06, relaxed": 4.7}, "range_in_decades": 2.7, "H's_rate_over_D's": 1.3}, "400 °C": {"prefactor_THz": 230.0, "log10_of_the_rate_per_second": {"r²SCAN": 7.5, "HSE06": 6.8, "DD-PBE0": 6.4, "HISS": 5.4, "HSE06, relaxed": 6.8}, "range_in_decades": 2.1, "H's_rate_over_D's": 1.3}}}, {"hop": "the proton moves to another O", "saddles_on_the_way": 3, "H_moves_Å": [3.34], "film's_change": {"furthest_move": "Ga by 0.27 Å", "bonds_made": "1 Ga–O"}, "saddle": {"its_unstable_mode_moves_most": "H", "hydrogen": [{"nearest_O_Å": 0.982, "next_O_Å": 1.73, "between_those_O_Å": 2.54, "nearest_O's_metals": "Ga at 1.99 Å (5 O), Ga at 2.04 Å (5 O), Ga at 2.05 Å (4 O)", "Bader_charge_e": 0.62}], "imaginary_wavenumber_cm⁻¹": 99}, "end": {"hydrogen_is": "a hydroxyl", "hydrogen": [{"next_O_Å": 1.62, "between_those_O_Å": 2.59, "nearest_O's_metals": "Ga at 1.97 Å (5 O), Ga at 1.99 Å (5 O), Ga at 2.13 Å (5 O)", "Bader_charge_e": 0.61}]}, "end_over_the_start_eV": {"r²SCAN": 0.85, "HSE06": 0.91, "DD-PBE0": 0.95, "HISS": 1.05, "HSE06, relaxed": 0.91}, "barrier_eV": {"r²SCAN": 1.02, "HSE06": 1.13, "DD-PBE0": 1.19, "HISS": 1.34, "HSE06, relaxed": 1.14}, "barrier's_range_across_methods": {"eV": 0.32, "percent_of_their_mean": 27}, "zero-point_change_eV": -0.06, "rates": {"100 °C": {"prefactor_THz": 19.0, "log10_of_the_rate_per_second": {"r²SCAN": -0.5, "HSE06": -2.0, "DD-PBE0": -2.8, "HISS": -4.8, "HSE06, relaxed": -2.1}, "range_in_decades": 4.3, "H's_rate_over_D's": 1.1}, "250 °C": {"prefactor_THz": 14.0, "log10_of_the_rate_per_second": {"r²SCAN": 3.3, "HSE06": 2.3, "DD-PBE0": 1.6, "HISS": 0.2, "HSE06, relaxed": 2.2}, "range_in_decades": 3.1, "H's_rate_over_D's": 1.0}, "400 °C": {"prefactor_THz": 13.0, "log10_of_the_rate_per_second": {"r²SCAN": 5.4, "HSE06": 4.6, "DD-PBE0": 4.2, "HISS": 3.0, "HSE06, relaxed": 4.6}, "range_in_decades": 2.4, "H's_rate_over_D's": 1.0}}}], "notes": ["The search ended while the defect was still finding lower forms, so few of this one's hops were tried."]}, {"charge": "−1", "start": {"hydrogen_is": "H on metal", "hydrogen": [{"nearest_O_Å": 2.078, "its_metals": "Ga at 1.49 Å (3 O)", "Bader_charge_e": -0.29}]}, "search": "64 relaxations at neighbouring places, 35 NEBs and 48 saddles", "ionising": "It can give electrons to the conduction band, as it becomes a hydroxyl. In r²SCAN the lowest such way found has its top 1.35 eV over the start. That is only an upper bound, and has no rate, since the band lies well over its true edge at this k-point.", "hops": [{"hop": "from H on metal to a hydroxyl", "saddles_on_the_way": 1, "H_moves_Å": [0.8], "film's_change": {"furthest_move": "Ga by 0.53 Å", "move_over_0.5_Å": "1 Ga", "bonds_broken": "2 Ga–O", "bonds_made": "1 Ga–O"}, "saddle": {"its_unstable_mode_moves_most": "H", "hydrogen": [{"nearest_O_Å": 1.363, "next_O_Å": 2.65, "between_those_O_Å": 2.71, "nearest_O's_metals": "Ga at 1.88 Å (4 O), Ga at 1.92 Å (5 O)", "its_metals": "Ga at 1.65 Å (3 O)", "Bader_charge_e": 0.1}], "atoms_within_3.5_Å_of_the_moving_H_xyz": "H 0.00 0.00 0.00; O -0.91 0.99 -0.21; Ga 0.92 -1.34 0.31; Ga -2.42 -0.12 -0.36; Ga 0.06 2.03 -1.50; O 0.09 1.38 2.27; O 1.60 2.12 -0.34; O 0.68 0.77 -2.78; O 0.00 -2.82 1.11; Ga 0.91 2.72 1.29; O 2.29 -1.32 1.77; O -2.56 -1.91 0.20; Ga -1.87 1.02 2.39; O 2.96 -0.23 -1.22; O -1.74 -0.90 2.65; O 1.75 -2.75 -0.64; O -2.58 -0.28 -2.18; Ga -1.67 -2.47 1.73; O -3.24 0.78 1.06", "imaginary_wavenumber_cm⁻¹": 638}, "end": {"hydrogen_is": "a hydroxyl", "hydrogen": [{"nearest_O_Å": 1.019, "next_O_Å": 2.49, "between_those_O_Å": 2.72, "nearest_O's_metals": "Ga at 1.97 Å (4 O), Ga at 1.99 Å (5 O)", "Bader_charge_e": 0.48}], "trapped_electrons": {"of_the_highest_filled_level": "Ga with 3 O has 34% (and gains 1.02 e)"}}, "end_over_the_start_eV": {"r²SCAN": 0.1, "HSE06": 0.11, "DD-PBE0": 0.19, "HISS": 0.36, "HSE06, relaxed": 0.11}, "barrier's_range_across_methods": {"eV": 0.26, "percent_of_their_mean": 63}, "zero-point_change_eV": -0.11, "rates": {"100 °C": {"prefactor_THz": 70.0, "log10_of_the_rate_per_second": {"r²SCAN": 9.6, "HSE06": 8.9, "DD-PBE0": 7.9, "HISS": 6.1, "HSE06, relaxed": 8.7}, "range_in_decades": 3.5, "H's_rate_over_D's": 2.2}, "250 °C": {"prefactor_THz": 29.0, "log10_of_the_rate_per_second": {"r²SCAN": 10.4, "HSE06": 9.9, "DD-PBE0": 9.3, "HISS": 7.9, "HSE06, relaxed": 9.8}, "range_in_decades": 2.5, "H's_rate_over_D's": 1.8}, "400 °C": {"prefactor_THz": 19.0, "log10_of_the_rate_per_second": {"r²SCAN": 10.9, "HSE06": 10.5, "DD-PBE0": 10.0, "HISS": 9.0, "HSE06, relaxed": 10.4}, "range_in_decades": 2.0, "H's_rate_over_D's": 1.6}}, "notes": ["At the end, in r²SCAN, the highest filled level lies over the conduction edge or within 0.3 eV of it, so in a larger cell the band may take its electrons."]}, {"hop": "H moves among the metals", "saddles_on_the_way": 4, "H_moves_Å": [2.8], "film's_change": {"furthest_move": "O by 1.50 Å", "move_over_0.5_Å": "9 O and 3 Ga", "bonds_broken": "5 Ga–O", "bonds_made": "5 Ga–O"}, "saddle": {"its_unstable_mode_moves_most": "H", "hydrogen": [{"nearest_O_Å": 2.249, "its_metals": "Ga at 1.52 Å (3 O)", "Bader_charge_e": -0.36}], "atoms_within_3.5_Å_of_the_moving_H_xyz": "H 0.00 0.00 0.00; Ga -0.15 -0.83 -1.27; O -0.72 2.06 0.54; O 1.96 -1.15 0.21; Ga 0.90 -1.44 1.65; O -1.36 0.38 -2.10; O -0.16 -0.13 2.53; Ga 0.24 1.66 2.12; O -2.53 -0.36 1.00; O -1.13 -2.39 -0.83; Ga -2.63 1.60 0.72; O 0.85 -2.07 -2.23; O 2.06 1.63 1.89; Ga -2.58 -1.97 0.19; O 0.73 2.53 -1.92; Ga 3.37 -0.04 0.18; Ga 0.14 3.42 -0.40; O 2.05 0.30 -2.79", "imaginary_wavenumber_cm⁻¹": 93}, "end": {"hydrogen_is": "H on metal", "hydrogen": [{"nearest_O_Å": 2.292, "its_metals": "Ga at 1.64 Å (4 O), Ga at 1.78 Å (4 O), Ga at 2.20 Å (4 O)", "Bader_charge_e": -0.48}]}, "end_over_the_start_eV": {"r²SCAN": 0.19, "HSE06": 0.21, "DD-PBE0": 0.33, "HISS": 0.57, "HSE06, relaxed": 0.22}, "barrier_eV": {"r²SCAN": 0.36, "HSE06": 0.33, "DD-PBE0": 0.37, "HISS": 0.44, "HSE06, relaxed": 0.34}, "barrier's_range_across_methods": {"eV": 0.11, "percent_of_their_mean": 29}, "zero-point_change_eV": -0.02, "other_saddles_that_slow_it": [{"over_r²SCAN's_highest_eV": {"r²SCAN": -0.02, "HSE06": 0.0, "DD-PBE0": 0.04, "HISS": 0.14}, "imaginary_wavenumber_cm⁻¹": 70, "zero-point_change_eV": -0.04, "prefactor_THz": {"100 °C": 5.0, "250 °C": 3.7, "400 °C": 3.2}}, {"over_r²SCAN's_highest_eV": {"r²SCAN": -0.06, "HSE06": -0.01, "DD-PBE0": 0.02, "HISS": 0.1}, "imaginary_wavenumber_cm⁻¹": 82, "zero-point_change_eV": -0.03, "prefactor_THz": {"100 °C": 3.5, "250 °C": 3.1, "400 °C": 3.0}}], "rates": {"100 °C": {"prefactor_THz": 1.9, "log10_of_the_rate_per_second": {"r²SCAN": 7.3, "HSE06": 7.5, "DD-PBE0": 6.8, "HISS": 4.7, "HSE06, relaxed": 7.4}, "range_in_decades": 2.9, "H's_rate_over_D's": 1.0}, "250 °C": {"prefactor_THz": 1.6, "log10_of_the_rate_per_second": {"r²SCAN": 8.6, "HSE06": 8.7, "DD-PBE0": 8.2, "HISS": 6.8, "HSE06, relaxed": 8.6}, "range_in_decades": 2.0, "H's_rate_over_D's": 1.0}, "400 °C": {"prefactor_THz": 1.5, "log10_of_the_rate_per_second": {"r²SCAN": 9.3, "HSE06": 9.4, "DD-PBE0": 9.0, "HISS": 7.9, "HSE06, relaxed": 9.3}, "range_in_decades": 1.5, "H's_rate_over_D's": 1.0}}, "notes": ["In HISS there is little or no barrier back, so the end wouldn't last.", "Its rates, and H's over D's (in r²SCAN), count the other saddles given too, while the barrier and the prefactor beside them are those of r²SCAN's highest alone. A height over it is from single points at both saddles, as the search left them, with spin tested only at a narrow gap. Relaxed HSE06 takes HSE06's."]}]}], "note_on_the_runs": "A run of rough relaxations has up to four, with the time of all and the steps of the longest.", "run_times": ["rough r²SCAN relaxations of a search, in our DFT code, 25 runs (181 atoms): 83 to 745 s each on 8 vCPUs (AMD EPYC, Intel Xeon).", "rough r²SCAN bands, with their saddles and descents, in our DFT code, 144 runs (181 atoms): 103 to 3,251 s each on 8 vCPUs (AMD EPYC, AMD EPYC 9755, Intel Xeon).", "rough r²SCAN relaxations of a search, in our DFT code, 14 runs (181 atoms): 204 to 1,474 s each on 4 vCPUs (AMD EPYC 9755, Intel Xeon).", "r²SCAN saddle search and single point, in our DFT code, 6 runs (181 atoms): 255 to 857 s each on 8 vCPUs (AMD EPYC, Intel Xeon).", "single points in HSE06, DD-PBE0, HISS, with the search for lower states, in our DFT code, 6 runs (181 atoms): 38 to 50 s each on one H100.", "HSE06 saddle search and single point, in our DFT code, 3 runs (181 atoms): 27 to 39 s each on one H100.", "r²SCAN relaxation and single point, in our DFT code, 5 runs (181 atoms): 147 to 318 s each on 8 vCPUs (AMD EPYC, AMD EPYC 9755).", "HSE06 relaxation and single point, in our DFT code, 4 runs (181 atoms): 20 to 29 s each on one H100.", "the whole cell's rough r²SCAN force constants, by finite differences, in our DFT code, 7 runs (181 atoms): 179 to 207 s each on one H100.", "single points in HSE06, DD-PBE0, HISS, with the search for lower states, in our DFT code, 4 runs (181 atoms): 35 to 41 s each on one H200.", "HSE06 saddle search and single point, in our DFT code, 2 runs (181 atoms): 25 s each on one H200.", "HSE06 relaxation and single point, in our DFT code (181 atoms): 20 s on one H200.", "the whole cell's rough r²SCAN force constants, by finite differences, in our DFT code, 3 runs (181 atoms): 165 to 168 s each on one H200.", "single points in r²SCAN, HSE06, DD-PBE0, HISS, with the search for lower states, in our DFT code, 4 runs (181 atoms): 38 to 42 s each on one H100."]}